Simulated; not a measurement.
{"formula": "Na3Bi2ScS6", "space_group": "C2/m", "property": "effective masses", "method": {"name": "r²SCAN without spin–orbit coupling or phonons, as the bare bands' conductivity masses, averaged over each edge's carriers at 300 K", "program": "The DFT code and BoltzTraP2 26.3.1", "known_error": "Without spin–orbit coupling, masses in compounds of Tl, Pb, Bi, Po or At can be far off, and in our tests on two lead chalcogenides were about four times the measured ones or more."}, "notes": ["A carrier's mass is the harmonic mean over directions.", "The distance to the next band is the least at one k-point, among the states within 0.1 eV of the edge.", "Spin–orbit coupling on its heavy atoms can change the masses markedly.", "Coordinates of k are in the reciprocal axes of the conventional cell.", "The remaining notes are on the crystal's structure and ground state.", "Without spin–orbit coupling, the gap in r²SCAN of a compound of Pb, Bi or Po can be far wider than the real one, as it is in PbTe and Bi₂Te₃.", "With spin–orbit coupling a gap in r²SCAN is usually too narrow, so it needn't be nearer the real one than the gap without."], "caution": "Some of these results are doubtful; see the notes after them.", "values": {"electron_mass_mₑ": 0.59, "electron_masses_by_direction_mₑ": {"along b": 0.39, "along a": 0.41, "normal to the ab plane": 14}, "electron_density_of_states_mass_mₑ": 1.3, "effective_density_of_conduction_states_at_300_K_per_cm3": 3.8e+19, "conduction_bottom_at": "Γ", "distance_to_the_next_conduction_band_eV": 0.53, "hole_mass_mₑ": 0.58, "hole_masses_by_direction_mₑ": {"at 2° from a": 0.3, "along b": 0.73, "at 2° from the normal to the ab plane": 2.2}, "hole_density_of_states_mass_mₑ": 1.1, "effective_density_of_valence_states_at_300_K_per_cm3": 2.8e+19, "valence_top_at": "zone-boundary point k = (0, 1, 0)", "distance_to_the_next_valence_band_eV": 0.73}, "structure": {"cell": {"a": 6.874, "b": 11.914, "c": 7.035, "beta": 109.12}, "sites": [["Na", "2a", 0, 0, 0], ["Na", "4g", 0, 0.3289, 0], ["Bi", "4h", 0, 0.166, 0.5], ["Sc", "2d", 0, 0.5, 0.5], ["S", "4i", 0.2637, 0, 0.7285], ["S", "8j", 0.2334, 0.3435, 0.7297]], "relaxed_in": "r²SCAN", "starting_structure": "a calculated one from the Alexandria database"}, "ground_state": {"method": "r²SCAN", "program": "dft", "energy_above_hull_meV_per_atom": 10, "magnetic_order": "none"}, "notes_on_the_results": {"notes": ["With spin–orbit coupling the conduction bottom is at a point near k = (0, 0, 0.25), so the electrons' masses may differ from these."]}, "run_times": {"this_property": ["r²SCAN single point with band energies, 6 runs (12 atoms, 36 k-points): from 7 s (bands at 64 k-points) to 22 s (bands at 320 k-points) on 16 vCPUs (Intel Xeon), summing to 94 s.", "r²SCAN single point with band energies (12 atoms, 36 k-points, bands at 1 k-point): 19 s on 4 vCPUs (Intel Xeon).", "BoltzTraP2, band interpolation and Boltzmann transport (12 atoms, 4 bands, 703 irreducible k-points): 26 s on 4 vCPUs (AMD EPYC).", "Together these used 28 vCPU-minutes."]}}